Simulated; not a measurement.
{"formula": "NbFeB", "space_group": "Pnma", "property": "plasma frequency and Fermi velocity", "method": {"name": "r²SCAN", "program": "The DFT code and BoltzTraP2 26.3.1", "known_error": "In our tests on 28 metals, its plasma frequencies missed the measured ones by 13% in the median and were mostly too high, most of all in the magnets Fe and FeSn, at 1.7 and 2.6 times the measured."}, "notes": ["BoltzTraP2 interpolated the bands from 1680 irreducible k-points. The sums over the Fermi surface are at 300 K, without spin–orbit coupling. The plasma frequency is Drude's, unscreened. All electrons are taken to have one mean free path λ, which isn't calculated. Correlations that make electrons heavier are left out.", "These are the figures of the magnetic order that is given, and can change much with that order.", "The remaining notes are on the crystal's structure and ground state.", "r²SCAN puts the magnetic metals Cr, Fe and Co too low in energy beside many of their compounds, so one that has been made can seem unstable, most of all where that element is among its competing phases.", "r²SCAN can give a metal moments that are too large, or that the real one lacks, and can choose the wrong order."], "values": {"plasma_frequency_eV": 2.18, "rms_fermi_velocity_1e5_m_per_s": 2.75, "resistivity_times_mean_free_path_1e-16_ohm_m2": 31.4, "lowest_plasma_frequency_eV": 2.0, "highest_plasma_frequency_eV": 2.39, "resistivity_times_mean_free_path_along_best_axis_1e-16_ohm_m2": 27.5, "resistivity_times_mean_free_path_along_worst_axis_1e-16_ohm_m2": 34.5, "spin_polarisation_of_current_percent": -27}, "structure": {"cell": {"a": 5.954, "b": 3.215, "c": 7.062}, "sites": [["Nb", "4c", 0.0353, 0.25, 0.174], ["Fe", "4c", 0.137, 0.25, 0.5566], ["B", "4c", 0.2623, 0.25, 0.8696]], "relaxed_in": "r²SCAN", "starting_structure": "a calculated one from the Open Quantum Materials Database"}, "ground_state": {"method": "r²SCAN", "program": "dft", "energy_above_hull_meV_per_atom": 55, "magnetic_order": "ferromagnetic"}, "notes_on_the_results": {"notes": ["The plasma frequency is 2.39 eV along c, 2.14 along a and 2.00 along b, with a root mean square of 2.18.", "The resistivity times λ is 27.5 × 10⁻¹⁶ Ω m² along c, 33.1 along a and 34.5 along b, with a harmonic mean of 31.4.", "The mean plasma frequency is 1.32 eV for the majority spin and 1.74 eV for the minority spin, which add in squares. In these sums the two spins have 0.12 and 0.15 states per eV and atom, with root-mean-square velocities of 2.53 and 2.91 × 10⁵ m/s. With one relaxation time, the current's spin polarisation is 27%, in favour of the minority spin."]}, "run_times": {"this_property": ["r²SCAN single point with band energies, 10 runs (12 atoms, 660 k-points, spin-polarised): from 12 s (bands at 315 k-points) to 52 s (bands at 320 k-points) on 16 vCPUs, summing to 4.5 min.", "BoltzTraP2, band interpolation and Boltzmann transport, 4 runs (12 atoms, 13 bands): from 4 s (105 irreducible k-points) to 16 s (1,680 irreducible k-points) on 4 vCPUs (Intel Xeon), summing to 30 s.", "Together these used 73 vCPU-minutes."]}}